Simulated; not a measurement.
{"formula": "SrPdH3", "space_group": "Pm-3m", "property": "orbital make-up of the electronic states", "method": {"name": "r²SCAN, with Löwdin's projections of the states", "program": "our DFT code", "known_error": "In our tests on 61 crystals, our DFT code and VASP agreed within 0.05 eV on a centre and 1 point on a share nine times in ten, but another choice of orbitals often changes a share by 10 to 60% of itself, and typically moves a centre by 0.1 eV, or by 0.3 for an early metal's d and 0.7 for a metal's p."}, "notes": ["Our DFT code projects the states on free atoms' orbitals, made orthogonal by Löwdin's method, and our own script averages over energy, so counts and shares are approximate.", "A shell's centre is the mean energy of the middle 80% of its filled states, over all its element's atoms, and its marks are the means around their 10% and 90% points. Its count includes its share of the bonds, so a formally empty shell has one too.", "Energies are from the Fermi level, and states are counted down to −12 eV. A shell may have gaps between its marks, so its centre is a mean and needn't be a level. Weight in a distant band can pull a mark far out, and the centre too.", "Densities of states are of both spins, and are converged to about 5%, except beside narrow peaks and in dips. Those at the Fermi level are averaged over about 0.1 eV, so beside a steep edge they take in its tail.", "The rest of the states lies in shells that aren't named, such as most elements' outer s, or in no orbital, as between the atoms. Most metals' empty p shells aren't projected on, so their neighbours' counts and shares take in part of that weight.", "The empty d shell of Sr is projected on for the shares, and not for the counts.", "The d shell of Sr is wide enough to take in part of the neighbours' states, so its weight at the Fermi level can be too high."], "structure": {"cell": {"a": 3.824}, "sites": [["Sr", "1a", 0, 0, 0], ["Pd", "1b", 0.5, 0.5, 0.5], ["H", "3c", 0, 0.5, 0.5]], "relaxed_in": "r²SCAN", "starting_structure": "a calculated one from the Materials Project"}, "values": {"filled_shells": {"Pd 4d": {"electrons_per_atom": 9.4, "centre_eV": -3.79, "lower_mark_eV": -6.4, "upper_mark_eV": -2.2}, "H 1s": {"electrons_per_atom": 1.4, "centre_eV": -5.66, "lower_mark_eV": -7.5, "upper_mark_eV": -1.5}}, "states_at_the_fermi_level_per_eV_per_atom": 0.13, "mean_states_per_eV_per_atom_in_ranges_from_the_fermi_level": {"−1.5 to 0 eV": 0.15, "−0.3 to 0 eV": 0.13, "0 to 0.3 eV": 0.13, "0 to 1.5 eV": 0.12}, "shares_at_the_fermi_level_percent": {"Pd 4d": 37, "Sr 4d": 30, "H 1s": 25, "the rest": 8}, "states_at_the_fermi_level_per_eV_per_atom_of_its_element": {"Sr 4d": 0.2, "Pd 4d": 0.24, "H 1s": 0.053}}, "ground_state": {"method": "r²SCAN", "program": "our DFT code", "energy_above_hull_meV_per_atom": 0, "magnetic_order": "none"}, "notes_on_the_results": {"notes": ["Within 1.5 eV of the Fermi level the density of states, per eV and atom and averaged over about 0.1 eV, is highest (0.18) at the lower end of that range. Within 1.5 eV of the Fermi level it is lowest (0.11) at +0.95 eV."]}, "run_times": {"this_property": ["Our DFT code, r²SCAN single point with density of states, 2 runs (5 atoms, 9×9×9 k-mesh, 17×17×17 k-mesh for the density of states): 3 to 7 s each on 4 vCPUs.", "Of these, the runs added for the analysis of the shells (methods run: r²SCAN) used 28 vCPU-seconds.", "Of these, the runs added for the analysis of the Fermi level (methods run: r²SCAN) used 12 vCPU-seconds.", "A calculation may also rest on runs that weren't added for it."]}}